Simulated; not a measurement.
{"material": "amorphous SiO₂/largely crystalline HfO₂ with an oxide layer of 50% Mo and 50% Zr", "family": "dipole layers between amorphous silica and largely crystalline hafnia", "design": {"dopant": "Zr", "codopant": "Mo", "share": 50}, "added_cations_1e14_per_cm2": {"Mo": 3.63, "Zr": 3.63}, "method": "Learned potentials made this structure. NEP89 quenched the two films, and PET-MAD relaxed them, and then, with every mass set to 25 u, melted the middle of the stack at 5000 K, held it at 3200 K for 4.5 ps, cooled it to 1400 K in 9 ps and then to 100 K, and relaxed it. r²SCAN at 500 eV (PAW, Γ point, dipole correction) then relaxed it for up to 12 steps, towards 0.12 eV/Å. Atoms tagged 0 stayed where the potentials put them, and those tagged 2 moved as one body. The undoped stacks' and crystalline oxides' values were calculated beforehand in the DFT code, with the same PAW files. A threshold shift is the vacuum step of a blank, which is the same stack with a layer of HfO₂, less this stack's.", "check_against_measurements": "This method missed its check: for six elements, differences between mean shifts were 0.32 V off, where 0.25 was allowed and predicting no change gives 0.44. That supports a large change's direction, and not its size. The other quantities are unchecked. No measured shift was compared for Mo. No measured shift was compared for Zr.", "limits": "There is no silicon channel, gate metal or fixed charge, and the layer was put at the interface by hand. The potentials have no explicit long-range electrostatics. PET-MAD's energies favour large dipoles more than r²SCAN's do, so it probably exaggerates differences between layers. The slab's free faces can set its gap. The melt's height is fixed by an assumed volume for each oxide, which the added thickness mostly repeats.", "note": "This is one small glass. Its step scatters from glass to glass by 0.6 to 1.2 V, depending on the layer, so only the mean of many is a prediction. A state's shares are as the DFT code divides it among the atoms, and another division would give other shares.", "zero_of_the_shifts": "The blank only adds HfO₂ to HfO₂, which should shift nothing, yet its vacuum step lies 0.26 ± 0.05 V from that of the stack with no layer, for an unknown cause. So the zero of these shifts is unsure by about that much, and those from the blank were mostly more negative than the measured ones. This layer's mean shift is negative from the blank and positive from the stack with no layer, so the calculation doesn't show which way it moves a threshold.", "threshold_shift_of_all_cells_V": {"mean": -0.153, "standard_error": 0.071, "cells": 123, "mean_from_the_stack_with_no_layer": 0.115}, "left_out_of_the_mean_because": "the gap was under 0.2 eV", "r2SCAN": {"vacuum_step_hafnia_less_silica_eV": -3.204, "slab_gap_eV": 0.064, "highest_filled_state_shares": {"Si": 0.05, "O": 0.91, "Hf": 0.0, "Mo": 0.03, "Zr": 0.0}, "lowest_empty_state_shares": {"Si": 0.02, "O": 0.46, "Hf": 0.01, "Mo": 0.51, "Zr": 0.0}, "threshold_shift_V": 2.583, "largest_force_left_eV_per_angstrom": 0.06, "dopants": {"Mo": {"effective_coordination_number": 4.19, "oxygen_bond_angstrom": 1.807, "share_of_its_oxygens_on_Si": 0.29, "share_of_its_oxygens_on_Hf": 0.24}, "Zr": {"effective_coordination_number": 5.73, "oxygen_bond_angstrom": 2.11, "share_of_its_oxygens_on_Si": 0.14, "share_of_its_oxygens_on_Hf": 0.64}}, "Si_O_Si_bridges": 43, "oxygens_on_one_Si": 10, "O_O_bonds": 0}, "structure_from_the_learned_potentials": {"cell_angstrom": [10.5, 10.5, 30.0], "elements": "Si O O Si Si O O O O Si O O O Si O Si O Si O O O O Si O Si Si Si Si O O Si O O O Si Si Si Si O O O O Si O O O Si O O O O O O O O Si O O O O O O O O O Si O Si O Si O Si O O O Hf O O Hf O Hf Hf Hf O O Hf Hf O Hf O O O Hf O Hf O O O O O Hf Hf O O Hf O Hf O O O O O O Hf Hf O O Hf O O O O O Hf O Hf O O O Hf O Hf O O O Hf Hf O O Hf O O O O Mo O O O O O Zr Mo O O Mo O Zr Zr Mo O O O O O O O O O O O Zr O", "tags": "0111101011101010110111000111001100110100100001010011111111011110001000012122112121212112222112111121222122111121111221221211222222122112121121211111111111111111111111111111", "positions_angstrom": [[6.169, 8.598, 8.455], [0.542, 0.066, 11.615], [9.732, 3.155, 9.766], [9.52, 0.558, 11.478], [7.148, 4.147, 12.938], [3.147, 6.063, 6.696], [2.692, 8.474, 10.3], [7.966, 6.501, 5.952], [1.938, 9.0, 7.675], [8.533, 8.446, 12.291], [6.569, 5.618, 12.471], [3.481, 0.656, 8.116], [8.141, 4.407, 14.169], [1.668, 5.991, 7.386], [4.519, 8.018, 12.185], [1.436, 3.488, 6.087], [8.472, 6.677, 15.69], [1.803, 0.189, 12.609], [7.749, 8.847, 8.646], [9.571, 2.035, 12.161], [5.021, 1.217, 10.149], [9.822, 8.186, 13.223], [9.06, 3.06, 6.432], [9.16, 4.525, 7.077], [2.323, 1.757, 8.303], [9.329, 3.407, 11.311], [3.67, 4.866, 11.76], [1.605, 8.274, 9.018], [2.502, 4.258, 5.074], [5.231, 5.897, 5.296], [9.025, 8.002, 9.292], [7.737, 3.654, 11.533], [0.892, 1.212, 8.825], [1.892, 6.64, 8.866], [4.037, 7.644, 10.587], [0.884, 2.325, 14.796], [6.396, 6.218, 6.44], [0.846, 7.988, 13.77], [6.425, 4.864, 7.377], [9.197, 1.808, 7.466], [7.114, 8.008, 13.045], [5.918, 7.503, 7.295], [6.14, 3.351, 6.8], [2.119, 2.193, 6.751], [5.834, 2.175, 7.87], [2.856, 2.637, 9.588], [3.899, 4.96, 5.723], [1.889, 9.134, 13.168], [10.445, 3.09, 5.492], [4.702, 3.563, 6.051], [1.154, 6.425, 13.377], [3.012, 0.955, 11.802], [10.086, 4.654, 12.014], [8.449, 10.059, 12.145], [3.96, 6.011, 10.638], [3.774, 2.03, 10.808], [6.006, 3.179, 13.596], [9.085, 0.678, 9.92], [7.493, 2.953, 5.917], [2.113, 4.534, 11.904], [5.339, 8.091, 9.759], [8.564, 7.691, 10.854], [1.552, 1.176, 13.89], [9.209, 6.753, 8.284], [0.376, 6.528, 6.465], [5.028, 0.92, 8.534], [0.036, 8.585, 9.495], [9.854, 1.72, 8.948], [5.696, 10.062, 8.034], [9.309, 6.097, 6.835], [1.32, 4.409, 7.446], [0.917, 4.891, 12.912], [7.337, 10.169, 23.109], [5.316, 6.968, 18.184], [2.084, 2.433, 24.874], [5.588, 3.804, 23.399], [7.003, 8.812, 16.492], [0.373, 9.081, 19.347], [3.839, 6.388, 24.502], [2.15, 8.873, 21.328], [2.087, 3.803, 23.401], [7.428, 7.546, 20.752], [9.087, 9.055, 23.402], [4.076, 5.484, 19.912], [5.59, 5.243, 24.925], [7.435, 2.285, 20.891], [0.382, 7.653, 20.815], [7.336, 7.643, 22.917], [0.339, 6.39, 24.502], [0.334, 7.642, 22.917], [9.087, 7.684, 24.875], [2.637, 3.037, 18.874], [2.19, 10.208, 19.63], [5.589, 10.493, 24.924], [2.076, 5.033, 19.219], [2.033, 1.149, 21.085], [9.063, 8.878, 21.281], [9.019, 3.645, 21.218], [2.084, 7.683, 24.877], [9.739, 8.764, 17.118], [2.086, 9.054, 23.403], [7.339, 6.389, 24.501], [3.832, 7.642, 22.918], [6.977, 0.682, 19.778], [0.337, 1.14, 24.499], [0.337, 10.167, 23.111], [0.416, 2.397, 20.77], [9.362, 6.416, 20.5], [0.356, 1.17, 19.04], [0.272, 3.985, 19.387], [0.333, 2.391, 22.915], [7.967, 6.02, 18.001], [3.412, 5.252, 17.366], [8.917, 4.814, 19.379], [9.086, 10.263, 19.485], [9.087, 10.493, 24.925], [3.831, 2.391, 22.916], [5.731, 4.821, 18.883], [0.339, 4.919, 23.112], [2.088, 10.492, 24.926], [2.106, 3.686, 21.254], [5.585, 2.434, 24.87], [1.888, 6.331, 20.81], [3.721, 7.449, 20.705], [2.09, 5.241, 24.926], [3.838, 1.14, 24.5], [9.084, 2.434, 24.871], [3.838, 4.918, 23.111], [5.585, 7.684, 24.873], [9.088, 3.805, 23.399], [3.886, 0.824, 19.363], [7.338, 1.141, 24.498], [3.837, 10.167, 23.112], [8.589, 0.874, 17.784], [5.563, 0.535, 14.161], [5.587, 9.055, 23.4], [3.656, 2.426, 20.637], [7.333, 2.394, 22.914], [5.548, 3.166, 21.17], [10.119, 2.101, 17.263], [9.088, 5.243, 24.925], [9.21, 1.129, 20.965], [7.338, 4.92, 23.109], [3.083, 8.405, 19.101], [5.546, 2.006, 14.967], [2.17, 10.372, 17.535], [9.284, 3.895, 17.324], [0.944, 3.82, 14.153], [7.904, 8.525, 19.031], [5.397, 7.013, 14.972], [1.41, 8.327, 17.273], [5.573, 6.96, 13.214], [3.333, 7.771, 16.434], [3.922, 2.546, 15.441], [8.233, 7.83, 17.095], [6.988, 2.546, 16.106], [7.892, 4.741, 16.111], [6.542, 1.526, 17.935], [4.491, 6.492, 16.72], [5.124, 0.81, 16.777], [4.336, 3.402, 11.517], [5.951, 5.014, 16.691], [1.119, 6.543, 18.22], [0.959, 8.109, 15.37], [5.568, 8.299, 21.118], [6.904, 5.662, 20.304], [4.206, 5.594, 13.148], [1.532, 2.365, 16.361], [7.419, 3.366, 19.096], [9.9, 1.898, 15.303], [3.315, 1.701, 17.397], [5.071, 2.929, 18.389]]}, "structure_after_r2SCAN": {"cell_angstrom": [10.5, 10.5, 30.0], "elements": "Si O O Si Si O O O O Si O O O Si O Si O Si O O O O Si O Si Si Si Si O O Si O O O Si Si Si Si O O O O Si O O O Si O O O O O O O O Si O O O O O O O O O Si O Si O Si O Si O O O Hf O O Hf O Hf Hf Hf O O Hf Hf O Hf O O O Hf O Hf O O O O O Hf Hf O O Hf O Hf O O O O O O Hf Hf O O Hf O O O O O Hf O Hf O O O Hf O Hf O O O Hf Hf O O Hf O O O O Mo O O O O O Zr Mo O O Mo O Zr Zr Mo O O O O O O O O O O O Zr O", "tags": "0111101011101010110111000111001100110100100001010011111111011110001000012122112121212112222112111121222122111121111221221211222222122112121121211111111111111111111111111111", "positions_angstrom": [[6.169, 8.598, 8.455], [0.532, 0.154, 11.623], [9.759, 3.171, 9.731], [9.505, 0.626, 11.487], [7.158, 4.351, 12.816], [3.147, 6.063, 6.696], [2.689, 8.515, 10.252], [7.966, 6.501, 5.952], [1.893, 9.003, 7.639], [8.528, 8.5, 12.279], [6.526, 5.757, 12.28], [3.481, 0.656, 8.116], [8.112, 4.691, 14.065], [1.668, 5.991, 7.386], [4.469, 8.097, 12.154], [1.436, 3.488, 6.087], [8.31, 7.076, 15.469], [1.805, 0.274, 12.595], [7.749, 8.847, 8.646], [9.539, 2.116, 12.145], [5.026, 1.222, 10.148], [9.826, 8.234, 13.205], [9.06, 3.06, 6.432], [9.16, 4.525, 7.077], [2.323, 1.757, 8.303], [9.346, 3.475, 11.257], [3.711, 4.908, 11.711], [1.591, 8.28, 8.978], [2.502, 4.258, 5.074], [5.231, 5.897, 5.296], [9.028, 8.011, 9.28], [7.765, 3.774, 11.455], [0.892, 1.212, 8.825], [1.892, 6.64, 8.866], [4.027, 7.689, 10.549], [0.888, 2.471, 14.702], [6.396, 6.218, 6.44], [0.862, 8.047, 13.7], [6.425, 4.864, 7.377], [9.197, 1.808, 7.466], [7.106, 8.076, 13.022], [5.918, 7.503, 7.295], [6.14, 3.351, 6.8], [2.119, 2.193, 6.751], [5.834, 2.175, 7.87], [2.862, 2.656, 9.568], [3.899, 4.96, 5.723], [1.893, 9.225, 13.157], [10.445, 3.09, 5.492], [4.702, 3.563, 6.051], [1.211, 6.519, 13.236], [3.019, 1.03, 11.805], [10.116, 4.735, 11.918], [8.455, 10.118, 12.168], [3.982, 6.061, 10.599], [3.793, 2.069, 10.782], [6.034, 3.374, 13.495], [9.072, 0.701, 9.928], [7.493, 2.953, 5.917], [2.151, 4.573, 11.817], [5.359, 8.118, 9.772], [8.571, 7.733, 10.856], [1.554, 1.263, 13.882], [9.209, 6.753, 8.284], [0.376, 6.528, 6.465], [5.028, 0.92, 8.534], [0.034, 8.589, 9.491], [9.854, 1.72, 8.948], [5.696, 10.062, 8.034], [9.309, 6.097, 6.835], [1.32, 4.409, 7.446], [0.953, 4.987, 12.79], [7.28, 10.485, 22.939], [5.295, 7.259, 18.152], [2.026, 2.75, 24.705], [5.53, 4.121, 23.23], [6.953, 9.224, 16.412], [0.306, 9.366, 19.183], [3.782, 6.704, 24.332], [2.087, 9.185, 21.169], [2.03, 4.12, 23.232], [7.389, 7.864, 20.552], [9.029, 9.371, 23.232], [3.996, 5.768, 19.838], [5.533, 5.559, 24.756], [7.404, 2.606, 20.723], [0.343, 7.922, 20.63], [7.279, 7.959, 22.748], [0.282, 6.706, 24.332], [0.277, 7.958, 22.748], [9.03, 8.001, 24.705], [2.606, 3.32, 18.731], [2.104, 10.518, 19.5], [5.532, 10.809, 24.755], [2.022, 5.308, 19.124], [1.97, 1.459, 20.961], [9.005, 9.199, 21.117], [8.979, 3.959, 21.07], [2.027, 7.999, 24.707], [9.755, 9.146, 16.88], [2.029, 9.37, 23.234], [7.282, 6.706, 24.332], [3.775, 7.958, 22.749], [6.939, 0.988, 19.652], [0.28, 1.457, 24.33], [0.28, 10.484, 22.942], [0.36, 2.7, 20.618], [9.304, 6.709, 20.408], [0.331, 1.441, 18.922], [0.212, 4.244, 19.204], [0.276, 2.708, 22.746], [8.222, 6.455, 17.796], [3.388, 5.559, 17.281], [8.872, 5.155, 19.198], [9.051, 10.568, 19.354], [9.03, 10.809, 24.756], [3.774, 2.708, 22.746], [5.608, 5.013, 18.83], [0.282, 5.235, 22.943], [2.031, 10.808, 24.756], [2.05, 3.995, 21.082], [5.527, 2.751, 24.701], [1.851, 6.626, 20.722], [3.675, 7.745, 20.544], [2.033, 5.558, 24.757], [3.78, 1.457, 24.33], [9.027, 2.751, 24.701], [3.78, 5.234, 22.942], [5.528, 8.0, 24.704], [9.03, 4.122, 23.23], [3.816, 1.069, 19.258], [7.281, 1.457, 24.328], [3.779, 10.484, 22.942], [8.57, 1.184, 17.669], [5.609, 0.727, 14.069], [5.53, 9.372, 23.231], [3.608, 2.7, 20.462], [7.276, 2.71, 22.745], [5.501, 3.539, 20.98], [10.087, 2.406, 17.144], [9.031, 5.559, 24.756], [9.164, 1.45, 20.828], [7.281, 5.236, 22.94], [2.987, 8.682, 18.959], [5.533, 2.214, 14.841], [2.128, 10.64, 17.396], [9.233, 4.19, 17.132], [0.96, 3.947, 14.049], [7.9, 8.852, 18.856], [5.402, 7.061, 14.962], [1.385, 8.584, 17.172], [5.542, 7.047, 13.147], [3.364, 8.129, 16.381], [3.89, 2.746, 15.308], [8.235, 8.226, 16.88], [6.946, 2.796, 15.984], [7.856, 5.118, 15.991], [6.527, 1.781, 17.776], [4.476, 6.822, 16.657], [5.095, 1.04, 16.664], [4.372, 3.446, 11.463], [6.009, 5.258, 16.794], [1.023, 6.848, 18.213], [0.988, 8.093, 15.308], [5.524, 8.597, 20.959], [6.917, 5.972, 20.039], [4.221, 5.632, 13.109], [1.513, 2.606, 16.265], [7.399, 3.656, 18.94], [9.895, 2.081, 15.22], [3.293, 1.942, 17.243], [5.012, 3.112, 18.313]]}, "run_times": ["melt and quench of 2 cells with the learned potential PET-MAD, 64 runs (172 atoms): 2,144 to 6,633 s each on 4 vCPUs (AMD EPYC, Intel Xeon).", "r²SCAN relaxation, 127 runs (172 atoms): 118 to 975 s each on 16 vCPUs (AMD EPYC, Intel Xeon).", "HSE06 single point, 4 runs (172 atoms): 532 to 841 s each on 16 vCPUs (AMD EPYC)."]}